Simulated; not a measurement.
{"formula": "K2SO3", "space_group": "P-3m1", "property": "infrared spectrum", "method": {"name": "r²SCAN, from the harmonic vibrations at Γ and the Born charges", "program": "dft", "known_error": "In our tests of r²SCAN on 200 measured infrared and Raman lines of 41 crystals, half of the frequencies were within 1.6% and nine in ten within 7%, soft ones worst, but no intensity was compared with a measurement."}, "notes": ["By symmetry, the optical modes are 4A1g + 5Eg, seen in Raman spectra alone; 5A2u + 6Eu, seen in infrared spectra alone; and A1u + A2g, seen in neither.", "Only a few kinds of bond are examined in naming a mode's motion, so it may also stretch others.", "The lines are at their harmonic, transverse frequencies. Stability away from Γ wasn't calculated. Intensities are areas, averaged over directions and for a mole of the formula as it's written. A relative one has the largest as 100, and is null where symmetry forbids the line. Brackets give the direction of the field that is absorbed. Only the main shares of the kinetic energy are given.", "The remaining notes are on the crystal's structure and ground state.", "The gap in r²SCAN is typically 20 to 30% too narrow, by our tests."], "caution": "Some of these results are doubtful; see the notes after them.", "structure": {"cell": {"a": 5.945, "c": 6.953}, "sites": [["K", "1a", 0, 0, 0], ["K", "1b", 0, 0, 0.5], ["K", "2d", "1/3", "2/3", 0.1724], ["S", "2d", "1/3", "2/3", 0.6795], ["O", "6i", 0.1973, 0.8027, 0.7682]], "relaxed_in": "r²SCAN", "starting_structure": "a calculated one from the Materials Project"}, "values": {"infrared_active_lines": 11, "strongest_line_cm-1": 950, "its_intensity_km_per_mol": 1450, "total_intensity_km_per_mol": 2169, "highest_polar_longitudinal_frequency_cm-1": 1024, "lines": [{"frequency_cm-1": 24, "symmetry": "A2g", "relative_intensity": null, "raman_active": false, "kinetic_energy": "O 100%", "motion": "turns SO₃ groups"}, {"frequency_cm-1": 51, "symmetry": "A1u", "relative_intensity": null, "raman_active": false, "kinetic_energy": "O 100%", "motion": "turns SO₃ groups"}, {"frequency_cm-1": 71, "symmetry": "Eu (⊥ c)", "relative_intensity": 1, "raman_active": false, "kinetic_energy": "K 57%, O 42%"}, {"frequency_cm-1": 95, "symmetry": "Eg", "relative_intensity": null, "raman_active": true, "kinetic_energy": "K 51%, O 43%"}, {"frequency_cm-1": 99, "symmetry": "A1g", "relative_intensity": null, "raman_active": true, "kinetic_energy": "K 97%"}, {"frequency_cm-1": 103, "symmetry": "A2u (∥ c)", "relative_intensity": 2, "raman_active": false, "kinetic_energy": "K 89%"}, {"frequency_cm-1": 108, "symmetry": "Eg", "relative_intensity": null, "raman_active": true, "kinetic_energy": "K 49%, O 47%"}, {"frequency_cm-1": 110, "symmetry": "Eu (⊥ c)", "relative_intensity": 8, "raman_active": false, "kinetic_energy": "K 69%, O 17%"}, {"frequency_cm-1": 132, "symmetry": "Eg", "relative_intensity": null, "raman_active": true, "kinetic_energy": "O 64%, S 36%", "motion": "turns SO₃ groups"}, {"frequency_cm-1": 158, "symmetry": "Eu (⊥ c)", "relative_intensity": 6, "raman_active": false, "kinetic_energy": "K 52%, O 48%"}, {"frequency_cm-1": 162, "symmetry": "A1g", "relative_intensity": null, "raman_active": true, "kinetic_energy": "O 57%, S 41%", "motion": "shifts SO₃ groups"}, {"frequency_cm-1": 170, "symmetry": "A2u (∥ c)", "relative_intensity": 5, "raman_active": false, "kinetic_energy": "K 72%, O 16%"}, {"frequency_cm-1": 193, "symmetry": "Eu (⊥ c)", "relative_intensity": 6, "raman_active": false, "kinetic_energy": "K 71%, O 18%"}, {"frequency_cm-1": 205, "symmetry": "A2u (∥ c)", "relative_intensity": 3, "raman_active": false, "kinetic_energy": "K 89%"}, {"frequency_cm-1": 471, "symmetry": "Eu (⊥ c)", "relative_intensity": 3, "raman_active": false, "kinetic_energy": "O 84%, S 16%", "motion": "bends SO₃ groups"}, {"frequency_cm-1": 473, "symmetry": "Eg", "relative_intensity": null, "raman_active": true, "kinetic_energy": "O 86%", "motion": "bends SO₃ groups"}, {"frequency_cm-1": 619, "symmetry": "A2u (∥ c)", "relative_intensity": 5, "raman_active": false, "kinetic_energy": "O 64%, S 36%", "motion": "bends SO₃ groups"}, {"frequency_cm-1": 627, "symmetry": "A1g", "relative_intensity": null, "raman_active": true, "kinetic_energy": "O 67%, S 33%", "motion": "bends SO₃ groups"}, {"frequency_cm-1": 946, "symmetry": "Eg", "relative_intensity": null, "raman_active": true, "kinetic_energy": "O 61%, S 39%", "motion": "stretches S–O antisymmetrically"}, {"frequency_cm-1": 950, "symmetry": "Eu (⊥ c)", "relative_intensity": 100, "raman_active": false, "kinetic_energy": "O 61%, S 39%", "motion": "stretches S–O antisymmetrically"}, {"frequency_cm-1": 964, "symmetry": "A2u (∥ c)", "relative_intensity": 11, "raman_active": false, "kinetic_energy": "O 75%, S 25%", "motion": "stretches S–O symmetrically"}, {"frequency_cm-1": 975, "symmetry": "A1g", "relative_intensity": null, "raman_active": true, "kinetic_energy": "O 75%, S 25%", "motion": "stretches S–O symmetrically"}]}, "ground_state": {"method": "r²SCAN", "program": "dft", "energy_above_hull_meV_per_atom": 86, "magnetic_order": "none"}, "notes_on_the_results": {"notes": ["The Born charges, as means over directions and each element's atoms, are 1.20 for K, 2.05 for S and −1.48 for O. A line's dipole needn't follow from the mean Born charges, since their principal values run from 1.12 to 2.52 for S and from −2.53 to −0.93 for O.", "The lowest vibration at Γ, at 24 cm⁻¹, is too near zero to tell whether the crystal would distort."]}, "run_times": {"this_property": ["r²SCAN DFPT Γ-point phonons, permittivity and Born charges with their ground state (12 atoms, 4×4×4 k-mesh, further k-points of its own for the field's response): 32 s on 4 vCPUs (AMD EPYC 9R45)."]}}